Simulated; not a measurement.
{"material": "amorphous SiO₂/largely crystalline HfO₂ with an oxide layer of 50% In and 50% Sn", "family": "dipole layers between amorphous silica and largely crystalline hafnia", "design": {"dopant": "Sn", "codopant": "In", "share": 50}, "added_cations_1e14_per_cm2": {"In": 3.63, "Sn": 3.63}, "method": "Learned potentials made this structure. NEP89 quenched the two films, and PET-MAD relaxed them, and then, with every mass set to 25 u, melted the middle of the stack at 5000 K, held it at 3200 K for 4.5 ps, cooled it to 1400 K in 9 ps and then to 100 K, and relaxed it. r²SCAN at 500 eV (PAW, Γ point, dipole correction) then relaxed it for up to 12 steps, towards 0.12 eV/Å. Atoms tagged 0 stayed where the potentials put them, and those tagged 2 moved as one body. The undoped stacks' and crystalline oxides' values were calculated beforehand in the DFT code, with the same PAW files. A threshold shift is the vacuum step of a blank, which is the same stack with a layer of HfO₂, less this stack's.", "check_against_measurements": "This method missed its check: for six elements, differences between mean shifts were 0.32 V off, where 0.25 was allowed and predicting no change gives 0.44. That supports a large change's direction, and not its size. The other quantities are unchecked. No measured shift was compared for In. No measured shift was compared for Sn.", "limits": "There is no silicon channel, gate metal or fixed charge, and the layer was put at the interface by hand. The potentials have no explicit long-range electrostatics. PET-MAD's energies favour large dipoles more than r²SCAN's do, so it probably exaggerates differences between layers. The slab's free faces can set its gap. The melt's height is fixed by an assumed volume for each oxide, which the added thickness mostly repeats.", "note": "This is one small glass. Its step scatters from glass to glass by 0.6 to 1.2 V, depending on the layer, so only the mean of many is a prediction. A state's shares are as the DFT code divides it among the atoms, and another division would give other shares.", "zero_of_the_shifts": "The blank only adds HfO₂ to HfO₂, which should shift nothing, yet its vacuum step lies 0.26 ± 0.05 V from that of the stack with no layer, for an unknown cause. So the zero of these shifts is unsure by about that much, and those from the blank were mostly more negative than the measured ones. This layer's mean shift is negative from the blank and positive from the stack with no layer, so the calculation doesn't show which way it moves a threshold.", "threshold_shift_of_all_cells_V": {"mean": -0.106, "standard_error": 0.069, "cells": 125, "mean_from_the_stack_with_no_layer": 0.149}, "r2SCAN": {"vacuum_step_hafnia_less_silica_eV": -0.94, "slab_gap_eV": 2.423, "highest_filled_state_shares": {"O": 0.95, "Si": 0.0, "Hf": 0.05, "In": 0.0, "Sn": 0.0}, "lowest_empty_state_shares": {"O": 0.6, "Si": 0.03, "Hf": 0.02, "In": 0.06, "Sn": 0.29}, "threshold_shift_V": -0.585, "largest_force_left_eV_per_angstrom": 1.142, "dopants": {"In": {"effective_coordination_number": 4.92, "oxygen_bond_angstrom": 2.13, "share_of_its_oxygens_on_Si": 0.67, "share_of_its_oxygens_on_Hf": 0.56}, "Sn": {"effective_coordination_number": 4.56, "oxygen_bond_angstrom": 2.0, "share_of_its_oxygens_on_Si": 0.44, "share_of_its_oxygens_on_Hf": 0.44}}, "Si_O_Si_bridges": 37, "oxygens_on_one_Si": 22, "O_O_bonds": 0}, "structure_from_the_learned_potentials": {"cell_angstrom": [10.5, 10.5, 29.0], "elements": "O Si Si O O O Si O O O O Si O Si Si O Si Si O O O Si Si O O O O O O O O O Si O O O Si Si O O O Si O O O O Si O Si O Si O O O O Si O O Si Si O O Si Si O O Si O Si O O O Hf O O Hf O O Hf O O O Hf Hf Hf O O Hf O O Hf O O Hf O O O Hf O O O O O O Hf Hf O O O O O O O O O O O Hf Hf O O O O O O Hf Hf O O Hf O O Hf Hf Hf O O O O Hf O Hf Hf Hf In O O O O O O O O O O Sn In O O Sn In Sn O In O Sn", "tags": "1101111001111010111110111011011110010100000000110000011001111100100100001221221122211221221112221111111221112112122212211121221222112222211112211111111111111111111111", "positions_angstrom": [[3.3, 3.155, 11.583], [2.18, 8.386, 9.268], [0.545, 3.571, 8.788], [9.681, 1.734, 15.743], [0.151, 4.666, 9.874], [9.898, 1.588, 13.05], [6.344, 1.72, 15.302], [4.433, 6.752, 5.201], [5.133, 9.379, 5.697], [0.239, 0.563, 10.054], [4.856, 5.501, 9.424], [9.566, 5.467, 10.727], [2.164, 6.944, 12.584], [8.955, 9.348, 6.837], [8.106, 8.469, 14.867], [5.259, 4.156, 5.257], [0.878, 7.622, 11.963], [1.964, 4.94, 16.768], [3.024, 5.03, 15.555], [5.783, 10.042, 10.42], [8.781, 4.212, 11.44], [8.358, 6.497, 8.091], [2.73, 2.027, 10.609], [5.298, 2.872, 14.844], [3.422, 8.852, 16.726], [4.256, 7.725, 7.638], [8.768, 6.422, 9.661], [10.213, 6.495, 11.788], [6.817, 6.023, 8.015], [7.568, 1.498, 14.19], [0.39, 8.914, 12.882], [7.0, 9.056, 13.827], [4.692, 10.476, 9.338], [9.848, 2.943, 7.814], [9.446, 10.3, 8.051], [3.919, 1.369, 9.73], [4.066, 5.213, 5.635], [9.406, 0.29, 16.44], [5.896, 3.523, 7.667], [5.955, 1.586, 5.742], [10.474, 4.151, 5.524], [6.244, 3.152, 6.121], [1.408, 8.662, 7.874], [2.59, 8.597, 5.634], [10.284, 9.016, 5.912], [8.441, 7.936, 7.411], [7.816, 3.064, 10.762], [8.461, 1.926, 9.772], [6.064, 0.06, 6.355], [7.864, 3.404, 5.935], [1.165, 8.214, 6.341], [2.559, 4.74, 5.187], [1.379, 4.453, 7.69], [8.641, 10.193, 11.013], [2.151, 0.775, 11.767], [1.242, 4.994, 6.139], [0.971, 6.608, 6.17], [2.606, 6.802, 9.288], [9.067, 2.234, 14.273], [9.206, 0.462, 9.576], [8.866, 7.092, 14.545], [6.896, 4.059, 9.919], [9.262, 3.897, 6.599], [3.867, 6.323, 8.428], [3.414, 9.42, 9.423], [5.434, 0.229, 7.855], [4.122, 8.143, 6.04], [1.173, 8.422, 10.549], [6.134, 4.733, 8.728], [9.126, 5.378, 7.241], [7.634, 10.082, 6.198], [3.843, 5.244, 7.234], [2.199, 10.26, 19.741], [5.563, 7.629, 21.996], [5.562, 10.352, 21.803], [8.948, 10.11, 19.728], [9.062, 7.629, 21.995], [7.314, 5.143, 23.757], [9.039, 5.409, 15.586], [7.431, 1.026, 20.122], [9.065, 10.352, 21.803], [0.312, 2.702, 23.807], [9.063, 3.85, 23.384], [8.912, 4.997, 19.626], [5.291, 8.857, 15.754], [3.812, 5.143, 23.758], [9.061, 2.378, 21.995], [5.277, 4.825, 15.749], [3.812, 7.951, 23.81], [7.312, 2.701, 23.813], [7.264, 7.613, 18.352], [0.051, 6.169, 19.958], [2.127, 3.502, 17.589], [9.064, 9.099, 23.386], [0.313, 7.951, 23.809], [0.314, 10.394, 23.76], [0.542, 7.797, 16.29], [3.843, 2.498, 18.535], [4.946, 6.861, 15.481], [9.409, 3.157, 18.682], [7.372, 6.331, 20.062], [5.534, 6.445, 18.147], [7.191, 9.013, 19.856], [0.312, 5.144, 23.758], [2.063, 3.849, 23.384], [7.399, 2.269, 18.417], [4.02, 8.775, 13.984], [3.839, 1.021, 20.206], [7.312, 10.392, 23.76], [0.264, 0.691, 19.984], [5.621, 0.328, 15.628], [9.064, 5.103, 21.8], [5.552, 1.331, 18.372], [2.064, 10.352, 21.803], [5.563, 5.103, 21.802], [5.563, 2.378, 21.997], [1.705, 8.547, 18.82], [5.563, 3.85, 23.384], [7.312, 6.514, 22.284], [4.932, 0.937, 12.901], [8.519, 0.487, 17.813], [3.949, 6.443, 20.152], [2.063, 2.378, 21.995], [0.358, 0.054, 17.134], [3.813, 2.702, 23.81], [3.812, 1.263, 22.286], [5.54, 10.245, 19.653], [7.313, 7.951, 23.811], [2.062, 5.103, 21.801], [2.063, 9.099, 23.385], [9.309, 8.476, 18.666], [3.975, 3.655, 20.034], [0.312, 6.513, 22.283], [5.564, 9.1, 23.386], [0.311, 1.263, 22.285], [2.062, 7.63, 21.993], [3.813, 10.393, 23.761], [3.893, 9.072, 19.88], [2.24, 6.19, 17.827], [3.774, 7.598, 18.508], [4.987, 5.022, 13.586], [7.312, 1.264, 22.286], [3.812, 6.514, 22.284], [5.343, 5.016, 19.639], [0.579, 2.145, 18.042], [2.364, 1.054, 18.206], [7.175, 5.115, 16.002], [1.598, 2.6, 9.575], [5.547, 8.917, 17.961], [0.392, 5.005, 16.402], [7.165, 2.403, 16.504], [7.263, 8.223, 16.28], [9.095, 3.828, 14.362], [4.93, 3.957, 17.625], [8.9, 6.095, 17.812], [1.65, 9.384, 16.112], [6.777, 0.072, 12.152], [6.847, 2.329, 11.822], [1.933, 0.207, 14.677], [0.333, 7.163, 18.204], [5.018, 3.153, 12.684], [0.093, 0.119, 11.951], [9.106, 9.709, 15.311], [3.609, 6.536, 13.869], [7.101, 3.874, 19.541], [3.303, 10.467, 13.281]]}, "structure_after_r2SCAN": {"cell_angstrom": [10.5, 10.5, 29.0], "elements": "O Si Si O O O Si O O O O Si O Si Si O Si Si O O O Si Si O O O O O O O O O Si O O O Si Si O O O Si O O O O Si O Si O Si O O O O Si O O Si Si O O Si Si O O Si O Si O O O Hf O O Hf O O Hf O O O Hf Hf Hf O O Hf O O Hf O O Hf O O O Hf O O O O O O Hf Hf O O O O O O O O O O O Hf Hf O O O O O O Hf Hf O O Hf O O Hf Hf Hf O O O O Hf O Hf Hf Hf In O O O O O O O O O O Sn In O O Sn In Sn O In O Sn", "tags": "1101111001111010111110111011011110010100000000110000011001111100100100001221221122211221221112221111111221112112122212211121221222112222211112211111111111111111111111", "positions_angstrom": [[3.318, 3.169, 11.51], [2.193, 8.405, 9.258], [0.545, 3.571, 8.788], [9.977, 1.666, 15.51], [0.177, 4.667, 9.867], [10.096, 1.658, 12.836], [6.523, 1.74, 15.061], [4.433, 6.752, 5.201], [5.133, 9.379, 5.697], [0.304, 0.558, 9.965], [4.856, 5.498, 9.427], [9.588, 5.468, 10.707], [2.157, 7.039, 12.68], [8.955, 9.348, 6.837], [8.248, 8.468, 14.598], [5.259, 4.156, 5.257], [0.886, 7.624, 11.954], [2.214, 4.977, 16.352], [3.271, 5.311, 15.197], [5.774, 10.006, 10.392], [8.807, 4.214, 11.406], [8.358, 6.497, 8.091], [2.769, 2.05, 10.522], [5.532, 2.949, 14.618], [3.47, 8.648, 16.264], [4.256, 7.725, 7.638], [8.794, 6.435, 9.654], [10.278, 6.461, 11.76], [6.817, 6.023, 8.015], [7.779, 1.458, 13.986], [0.285, 8.888, 12.83], [7.111, 9.065, 13.6], [4.703, 10.48, 9.317], [9.848, 2.943, 7.814], [9.446, 10.3, 8.051], [3.974, 1.403, 9.662], [4.066, 5.213, 5.635], [9.672, 0.167, 16.203], [5.896, 3.523, 7.667], [5.955, 1.586, 5.742], [10.474, 4.151, 5.524], [6.244, 3.152, 6.121], [1.408, 8.662, 7.874], [2.59, 8.597, 5.634], [10.284, 9.016, 5.912], [8.441, 7.936, 7.411], [7.88, 3.067, 10.695], [8.534, 1.945, 9.708], [6.064, 0.06, 6.355], [7.864, 3.404, 5.935], [1.165, 8.214, 6.341], [2.559, 4.74, 5.187], [1.379, 4.453, 7.69], [8.711, 10.193, 10.937], [2.226, 0.761, 11.61], [1.242, 4.994, 6.139], [0.971, 6.608, 6.17], [2.624, 6.822, 9.307], [9.243, 2.238, 14.066], [9.26, 0.476, 9.54], [8.952, 7.078, 14.239], [6.928, 4.065, 9.894], [9.262, 3.897, 6.599], [3.867, 6.323, 8.428], [3.41, 9.448, 9.415], [5.434, 0.229, 7.855], [4.122, 8.143, 6.04], [1.206, 8.459, 10.56], [6.134, 4.733, 8.728], [9.126, 5.378, 7.241], [7.634, 10.082, 6.198], [3.843, 5.244, 7.234], [2.192, 10.289, 19.348], [5.643, 7.49, 21.648], [5.642, 10.214, 21.454], [9.041, 9.986, 19.42], [9.143, 7.49, 21.646], [7.395, 5.004, 23.409], [9.281, 5.47, 15.358], [7.529, 0.89, 19.789], [9.145, 10.213, 21.455], [0.392, 2.563, 23.459], [9.143, 3.711, 23.036], [9.03, 4.864, 19.309], [5.443, 8.865, 15.437], [3.892, 5.004, 23.41], [9.141, 2.239, 21.646], [5.521, 4.908, 15.518], [3.892, 7.812, 23.461], [7.392, 2.562, 23.465], [7.337, 7.538, 18.011], [0.154, 6.081, 19.694], [2.623, 3.512, 16.982], [9.144, 8.96, 23.038], [0.393, 7.812, 23.461], [0.394, 10.255, 23.412], [0.548, 7.428, 15.951], [3.974, 2.426, 18.201], [5.367, 6.911, 15.008], [9.58, 3.134, 18.272], [7.457, 6.212, 19.654], [5.61, 6.354, 17.681], [7.241, 8.899, 19.488], [0.392, 5.005, 23.41], [2.144, 3.71, 23.036], [7.562, 2.167, 18.141], [4.281, 8.781, 13.574], [3.909, 0.943, 19.813], [7.393, 10.253, 23.412], [0.309, 0.405, 19.81], [5.74, 0.367, 15.346], [9.145, 4.964, 21.452], [5.692, 1.249, 18.041], [2.144, 10.213, 21.455], [5.644, 4.964, 21.453], [5.644, 2.239, 21.649], [1.808, 8.487, 18.441], [5.644, 3.711, 23.036], [7.392, 6.375, 21.936], [5.023, 1.018, 12.746], [8.739, 0.425, 17.514], [4.103, 6.363, 19.77], [2.144, 2.238, 21.647], [0.62, -0.237, 16.75], [3.893, 2.563, 23.462], [3.893, 1.124, 21.938], [5.601, 10.158, 19.312], [7.394, 7.812, 23.463], [2.142, 4.964, 21.453], [2.143, 8.96, 23.037], [9.38, 8.356, 18.326], [4.099, 3.6, 19.671], [0.392, 6.374, 21.935], [5.644, 8.96, 23.038], [0.392, 1.124, 21.936], [2.142, 7.49, 21.645], [3.893, 10.254, 23.413], [3.924, 9.042, 19.508], [2.29, 6.122, 17.53], [3.838, 7.553, 18.199], [5.216, 5.049, 13.251], [7.392, 1.124, 21.938], [3.892, 6.375, 21.935], [5.488, 4.926, 19.244], [0.722, 2.626, 17.045], [2.178, 1.339, 18.013], [7.421, 5.138, 15.709], [1.617, 2.596, 9.518], [5.581, 8.837, 17.614], [0.624, 4.557, 16.066], [7.41, 2.376, 16.233], [7.443, 8.285, 16.03], [9.266, 3.815, 14.206], [5.219, 3.875, 17.339], [9.144, 5.96, 17.476], [1.656, 9.018, 15.596], [6.862, 0.059, 12.047], [6.932, 2.288, 11.714], [2.01, 0.008, 14.333], [0.434, 7.097, 17.988], [5.121, 3.171, 12.474], [0.198, 0.082, 11.848], [9.264, 9.711, 14.984], [3.916, 6.6, 13.482], [7.26, 3.746, 19.298], [3.458, 10.452, 13.018]]}, "run_times": ["melt and quench of 2 cells with the learned potential PET-MAD, 64 runs (166 atoms): 2,500 to 6,075 s each on 4 vCPUs (AMD EPYC, Intel Xeon).", "r²SCAN relaxation, 127 runs (166 atoms): 131 to 1,155 s each on 16 vCPUs (AMD EPYC, Intel Xeon).", "HSE06 single point, 4 runs (166 atoms): 437 to 1,219 s each on 16 vCPUs (AMD EPYC, Intel Xeon)."]}